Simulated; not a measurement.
{"formula": "Cr23C6", "space_group": "Fm-3m", "property": "relaxed structure and ground state", "method": {"name": "SCAN", "program": "VASP 6.6.1", "in_general": "The crystal is relaxed with density functional theory in VASP, a plane-wave PAW code, using SCAN, a meta-GGA functional, with spin. DFT starts from a learned potential's guess (PET-MAD or PET-OMat) where that lies near the starting structure, and from the starting structure too where the guess goes far. A few collinear magnetic orders are tried wherever a moment survives, and the relaxation keeps the starting symmetry unless such an order lowers it. All this is at 0 K, for perfectly ordered crystals, without zero-point energy, spin–orbit coupling, a Hubbard U or long-range dispersion forces. VASP gives the energies, forces and stresses, and our own optimiser moves the atoms and the cell, with the stress corrected for the finite cutoff."}, "caution": "Some of these results are doubtful; see the notes after them.", "values": {"volume_Å3_per_atom": 10.25, "density_g_per_cm3": 7.08, "formation_energy_eV_per_atom": 0.101, "band_gap_eV": 0.0, "magnetic_order": "ferrimagnetic", "net_spin_moment_μB_per_formula_unit": 1.65, "largest_atomic_spin_moment_μB": 2.06}, "structure": {"cell": {"a": 10.594}, "sites": [["Cr", "4a", 0, 0, 0], ["Cr", "8c", 0.25, 0.25, 0.25], ["Cr", "32f", 0.3815, 0.3815, 0.3815], ["Cr", "48h", 0, 0.1695, 0.1695], ["C", "24e", 0.274, 0, 0]], "relaxed_in": "SCAN", "starting_structure": "a measured one from the Crystallography Open Database", "before_relaxation": {"space_group": "Fm-3m", "cell": {"a": 10.65}, "sites": [["Cr", "4a", 0, 0, 0], ["Cr", "8c", 0.25, 0.25, 0.25], ["Cr", "32f", 0.3809, 0.3809, 0.3809], ["Cr", "48h", 0, 0.1699, 0.1699], ["C", "24e", 0.2765, 0, 0]]}}, "measured": ["Measured at an unlisted temperature: a = 10.650 Å (Bowman et al., Acta Crystallographica B 28, 3102, 1972; COD 2107332). The relaxed volume is 1.6% smaller. In the measured cell, the relaxed fractional coordinates put every atom within 0.03 Å of its measured place."], "notes_on_the_results": {"notes": ["Relaxed Cr₂₃C₆: space group Fm-3m, 29 atoms in the primitive cell, 10.25 Å³ per atom, 7.08 g/cm³", "Neighbours: Cr1 has 12 Cr at 2.54 Å. Cr2 has 16 Cr (4 at 2.41 and 12 at 2.91 Å). Cr3 has 3 C at 2.11 Å and 10 Cr (1 at 2.41, 3 at 2.51 and 6 at 2.63 Å). Cr4 has 2 C at 2.11 Å (153° apart) and 12 Cr at 2.41 to 2.91 Å. C has 8 Cr at 2.11 Å [CCr₈ square antiprism].", "Formation energy: 0.101 eV per atom, from antiferromagnetic bcc Cr (space group Im-3m) and graphite (space group P6_3/mmc).", "Magnetism: undecided, since a search that included doubled cells couldn't be completed, and an order in one may lie lower. The results here are for the lowest order that was found without doubling the cell, which is ferrimagnetic, with a net moment of 1.65 μB per formula unit (μ₀M = 0.065 T). Spins are opposed in all of the Cr4–Cr4 pairs at 2.41 Å and in all of the Cr2–Cr3 pairs at 2.41 Å. The moments within atomic spheres, whose radii are about 0.4 of each atom's shortest bond and so grow with it, are Cr1 2.02; Cr2 1.94 and −2.06; Cr3 ±1.62 and ±1.54; Cr4 −1.10 to 1.06 μB.", "This is the lowest state found from 37 collinear starts (eight more did not converge). On one structure close to the final one, rougher runs with fewer k-points give the states these energies in meV per magnetic atom, by the share of pairs that are opposed: all of Cr4–Cr4 at 2.41 Å, all of Cr2–Cr3 at 2.41 Å and half of Cr1–Cr4 at 2.54 Å (0.7 to 2.0 μB on only 74% of the Cr), −56; none of Cr4–Cr4 at 2.41 Å, all of Cr2–Cr3 at 2.41 Å and all of Cr1–Cr4 at 2.54 Å (0.2 to 1.8 μB on Cr), 0; all of Cr2–Cr3 at 2.41 Å (0.7 to 1.6 μB on only 48% of the Cr), +2.8. The order that ends lowest has all of Cr4–Cr4 at 2.41 Å, all of Cr2–Cr3 at 2.41 Å and 2/3 of Cr1–Cr4 at 2.54 Å opposed. With each relaxed and with the full k-points, this state lies 40 meV per magnetic atom below the state that parallel spins led to. Some spins of a parallel start turned over by themselves, so there is no relaxed parallel state to compare with. The atoms that count as magnetic here are 74% of the Cr.", "This order shifts atoms by up to 0.05 Å, which is averaged out in the structure above.", "Band gap (SCAN): none, so it is a metal. The density of states at the Fermi level, averaged over about 0.1 eV, is 0.53 per eV per atom. Its spin polarisation is 30%, in favour of the minority spin."]}, "run_times": {"this_calculation": ["The learned potential PET-OMat, first guess at the structure, which DFT may not use (29 atoms): 7 s on 4 vCPUs (Intel Xeon).", "VASP, SCAN single point, 2 runs (29 atoms, light settings): 19 min (16 k-points, spin-polarised) and 22 min (5×5×5 k-mesh) on 4 vCPUs.", "VASP, SCAN single point, 40 runs (29 atoms, spin-polarised): from 12 min to 5.8 h (both of those: 5×5×5 k-mesh, light settings) on 16 vCPUs, summing to 58 h.", "The learned potential PET-OMat, finite-difference Hessian to precondition DFT's relaxation, 4 runs (29 atoms): 8 to 15 s each on 4 vCPUs (AMD EPYC), summing to 45 s.", "VASP, SCAN relaxation, 2 runs (29 atoms, 4×4×4 k-mesh, spin-polarised): 2.9 h (6 steps) and 4.4 h (4 steps) on 16 vCPUs (AMD EPYC).", "VASP, SCAN relaxation, 2 runs (29 atoms, 4×4×4 k-mesh, spin-polarised): 4.5 h (11 steps) and 6.6 h (10 steps) on 32 vCPUs.", "VASP, SCAN single point, unfinished, 8 runs (spin-polarised, light settings): from 6.0 h (29 atoms, 5×5×5 k-mesh) to 6.0 h (58 atoms, 64 k-points) on 16 vCPUs, summing to 48 h.", "VASP, SCAN single point with band energies (29 atoms, 162 k-points, bands at 80 k-points, spin-polarised): 2.3 h on 32 vCPUs (AMD EPYC).", "Together these used 2240 vCPU-hours."]}}